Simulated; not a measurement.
{"formula": "LuY3O6", "space_group": "C2", "property": "point defect", "of": {"defect": "O vacancy", "site": ["O", "4c", 0.1417, 0.3798, 0.2587]}, "method": {"name": "r²SCAN supercell at one k-point, searched from several starting structures in PBEsol, corrected for its size, and set against HSE06's band edges", "program": "VASP 6.6.1, with our DFT code for the band edges and the permittivity, and pydefect 0.10.1 for the correction", "known_error": "Seven anion vacancies' levels were 0.6 eV from measured ones on average; formation energies were 0.5 eV off for Schottky and Frenkel pairs, nearly all in halides, and a like calculation of neutral oxygen vacancies was 0.8 eV off."}, "notes": ["Charges from +2 to −2 were calculated, in a supercell of 80 atoms whose images lie 10.5 Å apart. There, at one mean-value k-point, away from Γ, VASP relaxed twelve defect structures with PBEsol, and then, with r²SCAN, the best at each charge that the defect held. A relaxation stops, often at its first step in the second functional, once it is predicted to gain under 4 meV more in the first or 8 meV in the second, and that gain is counted. One that runs out of steps may have up to 50 meV left. The size correction (after Kumagai and Oba) uses a static permittivity of 12.7 to 12.9 by axis. Of three sites it is on the one that is lowest at a charge of +2, by 0.12 and 0.19 eV in PBEsol. Its other charges were started only there, and on another site its levels may differ. Of the twelve sites that O has, only three were calculated.", "The remaining notes are on the crystal's structure and ground state.", "The gap in r²SCAN is typically 20 to 30% too narrow, by our tests."], "values": {"host_band_gap_eV": 5.59, "stable_charges": [2, 1, 0, -1], "transition_levels": [{"charges": "+2/+1", "above_valence_band_eV": 3.0, "below_conduction_band_eV": 2.59}, {"charges": "+1/0", "above_valence_band_eV": 4.12, "below_conduction_band_eV": 1.48}, {"charges": "0/-1", "above_valence_band_eV": 5.33, "below_conduction_band_eV": 0.27}], "formation_energy_with_fermi_level_at_valence_band_top_eV": {"+2": -6.59, "+1": -3.59, "0": 0.53, "-1": 5.86, "-2": 11.7}, "formation_energy_with_fermi_level_in_mid_gap_eV": -0.99, "growth_for_these_energies": {"favours_the_defect": "most", "chemical_potentials_from_elements_at_0_K_eV": {"O": -6.43}, "in_equilibrium_with": ["elemental Lu", "solid Lu₂O₃ from the Materials Project"]}, "opposite_growth": {"chemical_potentials_from_elements_at_0_K_eV": {"O": -1.1}, "in_equilibrium_with": ["O₂ gas at 1000 K and 1 bar"], "adds_to_formation_energy_eV": 5.33}, "unpaired_electrons": {"+2": 0, "+1": 1, "0": 0, "-1": 1}, "capture_of_a_carrier": {"charge_before": 1, "captures": "hole", "zero_phonon_line_eV": 3.0, "relaxation_energy_eV": 0.93, "mean_phonon_energy_meV": 47, "huang_rhys_factor": 19.7, "classical_barrier_to_nonradiative_capture_eV": 1.15, "emission_peak_if_radiative_eV": 2.07, "emission_width_at_300_K_eV": 0.58}}, "structure": {"cell": {"a": 14.913, "b": 10.548, "c": 10.543, "beta": 134.99}, "sites": [["Lu", "2a", 0, 0, 0], ["Lu", "2a", 0, 0.498, 0], ["Lu", "4c", 0.249, 0.2819, 0.2166], ["Y", "2b", 0, 0.0636, 0.5], ["Y", "2b", 0, 0.5656, 0.5], ["Y", "4c", 0.0009, 0.2808, 0.2478], ["Y", "4c", 0.0005, 0.7827, 0.7504], ["Y", "4c", 0.2174, 0.5319, 0.4671], ["Y", "4c", 0.2187, 0.0319, 0.969], ["Y", "4c", 0.249, 0.7819, 0.2809], ["O", "4c", 0.0959, 0.6501, 0.2038], ["O", "4c", 0.0981, 0.4119, 0.4879], ["O", "4c", 0.0995, 0.1517, 0.995], ["O", "4c", 0.1017, 0.9104, 0.7087], ["O", "4c", 0.128, 0.9249, 0.2778], ["O", "4c", 0.1285, 0.423, 0.9793], ["O", "4c", 0.1301, 0.1409, 0.4787], ["O", "4c", 0.1305, 0.6427, 0.7814], ["O", "4c", 0.1395, 0.8818, 0.0202], ["O", "4c", 0.1409, 0.1842, 0.7626], ["O", "4c", 0.1417, 0.3798, 0.2587], ["O", "4c", 0.1432, 0.6863, 0.5239]], "relaxed_in": "r²SCAN", "starting_structure": "a guess, made by putting other elements into another crystal's structure, and relaxing or resizing it with learned potentials"}, "ground_state": {"method": "r²SCAN", "program": "our DFT code", "energy_above_hull_meV_per_atom": 2, "magnetic_order": "none"}, "notes_on_the_results": {"notes": ["Aligned by the mean electrostatic potential, HSE06's valence-band top lies 0.84 eV below r²SCAN's, and its conduction-band bottom 0.24 eV above r²SCAN's, whose gap is 4.51 eV with the supercell's settings. Unless it is said below, a deep level stays put while those edges move, so its depth changes by that edge's shift.", "At a charge of +2, its 2 nearest Lu (at first 2.20 to 2.30 Å away) move about 0.2 Å outwards, and its 2 nearest Y (at first 2.27 Å away) move about 0.25 Å outwards. At a charge of +1, with one unpaired electron and 67% of the atoms' spin on two Y and two Lu, its 2 nearest Lu (at first 2.20 to 2.30 Å away) move about 0.1 Å outwards, and its 2 nearest Y (at first 2.27 Å away) move about 0.1 Å outwards. At a charge of 0, its 2 nearest Lu (at first 2.20 to 2.30 Å away) move by under 0.05 Å on average, and its 2 nearest Y (at first 2.27 Å away) move about 0.05 Å outwards. At a charge of −1, with one unpaired electron and 55% of the atoms' spin on one Lu and three Y, its 2 nearest Lu (at first 2.20 to 2.30 Å away) move by under 0.05 Å on average, and its 2 nearest Y (at first 2.27 Å away) move about 0.05 Å outwards.", "These energies put the crystal 2 meV per atom above its competing phases of other formulas, which is within the functional's error, so it is taken as level with them, which narrows the chemical potentials' range or fixes them.", "At a charge of +1 the defect can capture a hole from the valence-band top, which frees 3.00 eV. The atoms then move, by 2.7 amu^½ Å in mass-weighted distance, and give 0.93 eV to phonons, so the emission peaks at 2.07 eV. Of that relaxation, 0.30 eV is the correction for the cell's size, mostly for the ions' polarisation beyond it. The motion and its forces are only those within the cell. By the forces that set off that motion, the phonons' mean energy is 47 meV, and so the Huang–Rhys factor is 20. That makes the band 0.49 eV wide at half its height in the cold, and 0.58 eV at 300 K. The two states' parabolas cross 1.2 eV up, which is the classical barrier to capture without light. Any error in HSE06's gap passes into these energies. Stiff modes rule the phonons' mean energy, so the Huang–Rhys factor is a lower bound. The hole is taken from its band's edge, though by this method it first traps itself in this crystal, by 0.49 eV, which would lower the zero-phonon line by as much. In our tests in GaN, this method's emission peaks were 0.15 to 0.9 eV too low.", "O₂ is taken as no richer than at 1000 K and 1 bar, and all else is at 0 K. With the Fermi level less than 3.59 eV above the valence-band top its energy is below zero, so it would form until it had pushed the Fermi level back.", "By this method, the last electron at a charge of −1 is bound hardly more deeply, if at all, than one that traps itself in the perfect crystal, which gains perhaps 0.42 eV with its self-interaction avoided. So it may belong or pass to the host, and that charge may not be stable. HSE06 often makes so wide a gap too narrow, by a few tenths of an eV or, in the widest, by over 2 eV, so levels may lie further from one edge or both than is given, and one just inside the true gap may be missed. The edges' error also passes into the formation energies of charged states, and of those with a shallow or localised carrier."]}, "run_times": {"this_property": ["Our DFT code, r²SCAN single point (40 atoms, 24 k-points): 16 s on 16 vCPUs (AMD EPYC).", "Our DFT code, HSE06 single point with band energies (40 atoms, 2×2×2 k-mesh, bands at 2 k-points): 5.1 min on 16 vCPUs (AMD EPYC).", "Our DFT code, r²SCAN single point with band energies (40 atoms, 32 k-points, bands at 4 k-points): 25 s on 16 vCPUs (AMD EPYC).", "Our DFT code, r²SCAN DFPT Γ-point phonons, permittivity and Born charges with their ground state (40 atoms, 24 k-points, further k-points of its own for the field's response): 5.0 min on 16 vCPUs (AMD EPYC).", "pydefect, finite-size charge corrections, 16 runs: 2 to 4 s each on 4 vCPUs (AMD EPYC), summing to 45 s.", "Its runs, timed or not, include those on the perfect crystal, and any on an element, but not those behind its hull of competing phases."]}}